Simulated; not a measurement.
{"formula": "RhGeTe", "space_group": "P2_1", "property": "refractive index and optical absorption", "method": {"name": "r²SCAN by independent particles, moved to HSE06's gap, without excitons, local fields, phonons or spin–orbit coupling", "program": "dft", "known_error": "In our tests on 54 crystals with direct gaps over 1.2 eV, it missed the refractive index measured below the gap by 3% on average, while Abbe numbers were about a quarter too high, and absorption near the edge was often only half the measured."}, "notes": ["If p, d or f levels of Te form a band edge, spin–orbit coupling mixes them, which can brighten a weak or forbidden transition, though not one that parity forbids, and can shrink the spread between polarisations.", "The onsets share the error of HSE06's gap. In our tests on 13 compounds of Ru, Rh or Os without moments, to which it gave under 2.3 eV, HSE06's gap was always wider than the measured one, by 0.35 eV on average.", "Coordinates of k are in the reciprocal axes of the conventional cell."], "caution": "The crystal's structure or ground state is in some doubt; see the notes after the results.", "values": {"refractive_index_at_long_wavelengths": 5.13, "electronic_permittivity": 26.3, "refractive_index_at_589_nm": 4.74, "refractive_index_at_589_nm_by_polarisation": {"at 36° from a": 4.77, "along b": 4.77, "at 11° from c": 4.74}, "birefringence_at_long_wavelengths": 0.155, "birefringence_at_589_nm": 0.035, "abbe_number": null, "onset_of_direct_absorption_at_1_per_μm_eV": 0.6, "onset_above_band_gap_eV": 0.18, "onset_of_direct_absorption_at_10_per_μm_eV": 0.98, "direct_absorption_at_589_nm_per_μm": 49, "efficiency_of_an_ideal_solar_cell_0.5_μm_thick_by_direct_absorption_percent": 9.7}, "structure": {"cell": {"a": 6.42, "b": 6.388, "c": 6.513, "beta": 115.2}, "sites": [["Rh", "2a", 0.2242, 0, 0.467], ["Rh", "2a", 0.2292, 0.5015, 0.9511], ["Ge", "2a", 0.1473, 0.3466, 0.5775], ["Ge", "2a", 0.3536, 0.8525, 0.8686], ["Te", "2a", 0.1651, 0.1213, 0.0654], ["Te", "2a", 0.3433, 0.6191, 0.3792]], "relaxed_in": "r²SCAN", "starting_structure": "a calculated one from the Alexandria database"}, "ground_state": {"method": "r²SCAN", "program": "dft", "energy_above_hull_meV_per_atom": 105, "magnetic_order": "none"}, "notes_on_the_results": {"notes": ["Every transition is moved up by 0.19 eV, which makes the least direct gap 0.57 eV, as in HSE06. The band gap in HSE06 is 0.42 eV, and without phonons nothing is absorbed between the two.", "The transition across r²SCAN's least direct gap, at the zone-boundary point k = (0.5, 0, 0), is weak: its Kane energy 2|p|²/m is 0.01 eV, as a mean over polarisations. The first transition at that point whose mean Kane energy is 1 eV or more lies 1.30 eV higher.", "Some polarisation reaches 1 per μm at 0.58 eV, and at 0.76 eV all of them do, a spread of 0.18 eV. The first polarisation lies at 23° from a and the last along b, 90° apart.", "Up to 8 eV, the mean ε₂, smoothed by 0.1 eV, has a peak of 26 at 2.7 eV.", "Light of 589 nm lies above the direct gap, so the index there is the real part of a complex one, which we haven't tested and which can change fast with the wavelength. The mean index doesn't rise from 656 nm to 486, where it is 5.13 and 4.74, so it has no Abbe number.", "Sunlight (AM1.5G) offers 66.8 mA/cm² above the band gap of 0.42 eV, of which a film 500 nm thick on a mirror, with no reflection at its front, absorbs 61.8 by direct transitions. With only the radiative loss of a perfect absorber with that gap, a film's efficiency would be 9.7%.", "Spin–orbit coupling, which is left out, narrows the band gap by 0.11 eV, but hardly changes the least direct one.", "The remaining notes are on the crystal's structure and ground state.", "The crystal lies 105 meV per atom above another structure of this formula, one from the Materials Project in space group Pbca.", "In r²SCAN, a gap as narrow as this crystal's is often half the real one, or less."]}, "run_times": {"this_property": ["HSE06 single point with band energies, 2 runs (12 atoms, 72 k-points): 28 s (bands at 11 k-points) and 70 s (bands at 5 k-points) on 16 vCPUs.", "HSE06 single point (12 atoms, 72 k-points): 69 s on 16 vCPUs (Intel Xeon).", "r²SCAN single point with independent-particle optics (12 atoms, 150 k-points, 75-point k-mesh for the optics, 161 bands, k·p interpolation between the k-points): 2.7 min on 4 vCPUs (Intel Xeon).", "r²SCAN single point with independent-particle optics (12 atoms, 150 k-points, 1 k-point for the optics, 36 empty bands): 2.4 min on 4 vCPUs (Intel Xeon).", "Together these used 65 vCPU-minutes."]}}